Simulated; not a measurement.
{"formula": "BiCuOSe", "space_group": "P4/nmm", "property": "point defect", "of": {"defect": "F on O's site"}, "method": {"name": "HSE06 supercell at one k-point, with the atoms held where r²SCAN left them after a search in PBEsol, and corrected for its size", "program": "VASP 6.6.1, with our DFT code for the band gap and the permittivities, and pydefect 0.10.1 for the correction"}, "notes": ["Charges from +1 to −1 were calculated, in a supercell of 64 atoms whose images lie 11.1 Å apart. There, at one mean-value k-point, away from Γ, VASP relaxed eleven defect structures with PBEsol, and then, with r²SCAN, the best at each charge that the defect held. A relaxation stops, often at its first step in the second functional, once it is predicted to gain under 4 meV more in the first or 8 meV in the second, and that gain is counted. One that runs out of steps may have up to 50 meV left. The size correction (after Kumagai and Oba) uses a static permittivity of 40 to 136 by axis.", "Only the nearest neighbours are listed, so longer bonds may be left out.", "A shallow level's depth isn't the hybrid's own, since the model takes its mass and permittivity from the study in r²SCAN.", "The remaining notes are on the crystal's structure and ground state.", "The ground state's two gaps alone don't show whether spin–orbit coupling has inverted the bands.", "r²SCAN puts Cu's and Ag's filled d levels too high, so such a compound's gap is typically 0.6 to 1.1 eV too narrow, and can close.", "With spin–orbit coupling a gap in r²SCAN is usually too narrow, unless the bands are inverted, so it needn't be nearer the real one than the gap without."], "caution": "Some of these results are doubtful; see the notes after them.", "values": {"host_band_gap_eV": 1.13, "stable_charges": [1, 0], "transition_levels": [{"charges": "+1/0", "above_valence_band_eV": 1.13, "below_conduction_band_eV": 0.0, "kind": "shallow donor"}]}, "structure": {"origin_choice": 2, "cell": {"a": 3.916, "c": 9.035}, "sites": [["Bi", "2c", 0.25, 0.25, 0.3612], ["Cu", "2a", 0.75, 0.25, 0], ["O", "2b", 0.75, 0.25, 0.5], ["Se", "2c", 0.25, 0.25, 0.8276]], "relaxed_in": "r²SCAN", "starting_structure": "a calculated one from the Materials Project"}, "ground_state": {"method": "r²SCAN", "program": "our DFT code", "energy_above_hull_meV_per_atom": 0, "magnetic_order": "none"}, "notes_on_the_results": {"notes": ["VASP then ran HSE06 on two of the defect's structures and on the perfect cell, with the atoms held. Those are the states that were stable in r²SCAN or might become so, and the hybrid hasn't tested any other charge. The valence-band top is the perfect cell's highest level, moved by r²SCAN's step from its k-point to the true top, and the gap of 1.1 eV is HSE06's by our DFT code. These values leave out spin–orbit coupling, which narrows the ground state's gap by 0.35 eV.", "As the Fermi level rises through the gap, the defect's charge goes from +1 to 0. (+1/0) is shallow: no deeper state of its electron was found, and a hydrogen-like model with a calculated band mass of 0.3 free-electron masses binds it by under 0.01 eV. No negative state was found to be stable in the gap.", "Counting from the valence-band top, the study from r²SCAN's energies, in the same gap, has (+1/0) shallow, under 0.01 eV from the conduction-band bottom by a hydrogen-like model.", "At a charge of +1, it has 4 Bi at 2.44 to 2.51 Å and 4 O at 2.74 Å, where O had 4 Bi at 2.33 Å and 4 O at 2.77 Å.", "In HSE06 some of the charge is in a band at a charge of 0, so that state is left out.", "These further numbers aren't settled. A state at a charge of 0 isn't counted, since some of the charge is in a band. If it is counted, then by HSE06's own states, at +1 and 0, (+1/0) lies 0.33 eV inside the conduction band. The energy of so spread an electron depends on the cell. At its one k-point, the perfect crystal's lowest empty level lies 0.59 eV above the conduction-band bottom, and the electron gains up to 0.12 eV by exchange with itself."], "on_the_method": {"known_error": "Twenty donors' levels were 0.13 eV from measured ones on average, but the eight deeper than 0.1 eV were 0.3 off and the worst 1.2."}}, "run_times": {"this_property": ["Our DFT code, r²SCAN single point (8 atoms, 64 k-points): 7 s on 4 vCPUs (Intel Xeon).", "Our DFT code, r²SCAN single point (8 atoms, 256 k-points): 6 s on 4 vCPUs (Intel Xeon).", "Our DFT code, HSE06 single point with band energies (8 atoms, 147 k-points, bands at 6 k-points): 1.7 min on 16 vCPUs (Intel Xeon).", "Our DFT code, r²SCAN single point with band energies (8 atoms, 128 k-points, bands at 4 k-points): 8 s on 4 vCPUs (Intel Xeon).", "Our DFT code, r²SCAN DFPT Γ-point phonons, permittivity and Born charges with their ground state (8 atoms, 256 k-points, 1,014-point k-mesh for the density and further k-points of its own for the field's response): 2.1 min on 4 vCPUs (AMD EPYC 9R45).", "Our DFT code, r²SCAN DFPT Γ-point phonons with their ground state (8 atoms, 1,152 k-points): 6 s on one H100 GPU.", "pydefect, finite-size charge corrections, 11 runs: 2 to 3 s each on 4 vCPUs (AMD EPYC), summing to 26 s.", "Its runs, timed or not, include those on the perfect crystal, and the semilocal search for the defect's structures."]}}